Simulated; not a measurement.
{"fragment": "SiH2Cl2", "formula": "SiH2Cl2", "covered_by": "Si*, 12 in the cell, or 7.6 a nm²", "face": "IrSi(011)", "about": "Part of a network of reactions for the thermal atomic layer deposition of IrSi on itself. The slab was cut from the crystal at rev-vdW-DF2's lattice (a = 5.556, b = 3.295, c = 6.265 Å), and is 7.4 Å thick, with its lowest 50% of atoms held and Si outermost. In rev-vdW-DF2 it had the lowest surface energy, by only 1 to 3%, of 38 endings of 9 low-index faces that aren't polar, each in its smallest cell, at chemical potentials midway between those of the film's equilibria with its two neighbouring solids. In rev-vdW-DF2's tests of this slab with Cl, CO and an adatom, a finer k-mesh than the energies' moved an energy of adsorption by up to 0.03 eV (1.6%), and more held layers by 0.07 eV (4.1%), where the percentages are of those energies' mean size.", "method": "Plane-wave PAW DFT in our DFT code. rev-vdW-DF2 made the structures and vibrations, from starts that learned potentials proposed, and r²SCAN+rVV10, optB88-vdW and RPBE are single points on those structures. optB88-vdW is close kin to rev-vdW-DF2, so their agreement shows little. RPBE has no dispersion, so it binds large fragments too weakly, to the slab and to each other. A star marks what is adsorbed. Energies are electronic, with no zero-point energy unless they say so. PET-MAD ran with D3 dispersion. The slab is Ir48Si48, with its lowest 48 atoms held, in a cell of 1.57 nm² by 27.5 Å, with a dipole correction. Its k-mesh is 2×2 shifted for structures and 2×2 shifted for energies, which are extrapolated from a Gaussian smearing of 0.2 eV. Each energy had a search for lower electronic states. rev-vdW-DF2's also tested for a magnet, and the other methods have spin only where it found one. In a bond or a structure the slab's atoms are marked (s) and the layer's (l), and z is from the slab's highest atom under the layer alone. Atoms count as bonded within 1.22 times the sum of their covalent radii plus 0.1 Å, and hollows of different stacking aren't told apart. Wavenumbers are with the slab held still, so by the reduced mass the stretch of a bond to one of its atoms is too low, by up to about half where that atom is much the lighter. The layer is held still too, so the stretch of a heavy atom's bond to one of its light atoms can be several times too low. The layer serves as the surface. Its atoms stay near their places in the lowest arrangement found in which all touch the slab, and none of the slab's moves by over about 1.8 Å. Each energy is taken against that layer alone. Whatever the equation names is added to the whole layer. Whether such a layer would form, or last at a process's temperature, isn't tested here.", "the_layer_alone_in_rev-vdW-DF2": {"copies_by_their_bonds": {"Si to 2 Ir and 1 Si": 8, "Si to 2 Ir": 4}, "contacts_of_bonding_length_between_copies": {"Si–Si": 12}}, "known_errors": ["Against 9 binding energies of H, O and small molecules on Ru, Rh and Ir, derived from measurements, the mean absolute error was 0.33 eV (29% of the mean size) in rev-vdW-DF2, 0.49 (43%) in r²SCAN+rVV10, 0.33 (29%) in optB88-vdW and 0.29 (25%) in RPBE. In rev-vdW-DF2, all of them were too strong. RPBE's error is mostly that of NH₃ and two alkanes, which it binds too weakly or not at all. In rev-vdW-DF2, 7 differences between them of over 0.2 eV (0.61 on average) were 25% off, and 100% had the right sign. So rev-vdW-DF2 missed our pass mark (0.2 eV and 25%, with differences under 50% off and 85% right in sign). Trends between faces are barely tested. No measured case had a halogen, a precursor or a large ligand, or was on Mo or a compound.", "That check is of clean faces. Among spectators only two values were checked, water's binding among O on Ru and CO's barrier to burning among O on Rh (with 0.44 of a layer, against the measured 0.5), and the mean absolute error was 0.18 eV (20% of the mean size) in rev-vdW-DF2, 0.33 (37%) in r²SCAN+rVV10, 0.18 (21%) in optB88-vdW and 0.27 (30%) in RPBE. These are too few for a pass.", "A lower arrangement may exist. A fragment that is no step's reactant has seldom had such a start.", "Of 161 random states and tops on covered faces, a search twice as long from another seed found one lower by over 0.1 eV for 29 (18%), by 1.12 eV at most, and only a higher one for 25. It found one for 1 of the 2 that had none.", "In 14 random cases with no spin in the narrower cells, VASP's r²SCAN+rVV10 gave the saddles' heights over their two ends within 0.008 eV of this program's on average (1.0% of their mean size), and 0.04 eV at worst."], "search": "The learned potential PET-MAD relaxed 112 starts, and then 64 changes to the lowest. The starts brought the free molecule down onto the layer, so a lower form may lie behind a barrier. Another learned potential relaxed the lowest again, with more starts. DFT relaxed 5 of the proposed structures.", "reaction": "SiH2Cl2(g) → SiH2Cl2*", "its_energy_eV": {"covered": {"rev-vdW-DF2": -0.44, "r²SCAN+rVV10": -0.46, "optB88-vdW": -0.51, "RPBE": 0.24, "range": "0.75 eV, 182% of their mean size (0.07 eV without RPBE)", "signs": "differ, but only by RPBE's"}, "clean": {"rev-vdW-DF2": -0.44, "r²SCAN+rVV10": -0.51, "optB88-vdW": -0.49, "RPBE": 0.24}}, "rise_from_the_clean_face_eV": {"rev-vdW-DF2": 0.01, "r²SCAN+rVV10": 0.06, "optB88-vdW": -0.02, "RPBE": 0.0, "range": "0.08 eV, of values near zero (0.08 eV without RPBE)", "signs": "too near zero to tell"}, "in_rev-vdW-DF2": {"bonded": "no bond to the slab", "bonded_on_the_clean_face": "no bond to the slab", "bonds_to_the_slab_Å": "none, and the nearest contact is 2.81 Å", "own_bonds_Å": {"Cl1–Si2": 2.06, "Si2–H3": 1.49, "Si2–H4": 1.48, "Si2–Cl5": 2.06}, "bader_charge_e": -0.06, "bader_charges_e": {"Cl1": -0.75, "Si2": 2.73, "H3": -0.65, "H4": -0.63, "Cl5": -0.76}, "work_function_eV": {"the_layer_alone": 4.72, "with_it": 4.78}, "wavenumbers_cm-1": "16 26 32 45 46 97 178 491 546 567 675 805 880 2158 2211", "structure_Å": "Cl1 0.00 0.00 4.82; Si2 1.55 -0.84 3.76; H3 1.08 -1.07 2.37; H4 1.98 -2.08 4.45; Cl5 3.12 0.49 3.70"}, "doubts": ["Some of these results are doubtful; see the notes after them."], "notes_on_the_results": {"doubts": ["In rev-vdW-DF2 1 of 5 starts of SiH2Cl2* on the clean face didn't stay as they were. The lowest of those became SiHCl* + Cl* + H*, 1.90 eV below the given state, which may be short-lived."]}, "run_times": ["a search for a fragment's layers with the learned potential PET-MAD (132 atoms): 5,184 s on 16 vCPUs (AMD EPYC).", "anneals by molecular dynamics, and relaxations with a learned potential, and not DFT (108 atoms): 85 s on one shared H100.", "relaxations with a learned potential, and not DFT, 2 runs (108 to 113 atoms): 2 to 21 s each on one shared H100.", "rev-vdW-DF2 relaxation of a slab in our DFT code, 9 runs (108 to 113 atoms): 117 to 600 s each on 16 vCPUs (AMD EPYC, Intel Xeon).", "rev-vdW-DF2 single point on a slab in our DFT code, with a search for lower electronic states, 4 runs (108 to 113 atoms): 28 to 1,047 s each on 16 vCPUs (AMD EPYC, Intel Xeon).", "a search for a fragment's poses with the learned potential PET-MAD (113 atoms): 776 s on 16 vCPUs (AMD EPYC).", "r²SCAN+rVV10 single point on a slab in our DFT code, with a search for lower electronic states, 2 runs (108 to 113 atoms): 169 to 525 s each on 16 vCPUs (AMD EPYC, Intel Xeon).", "optB88-vdW single point on a slab in our DFT code, with a search for lower electronic states, 2 runs (108 to 113 atoms): 67 to 82 s each on 16 vCPUs (Intel Xeon).", "RPBE single point on a slab in our DFT code, with a search for lower electronic states, 2 runs (108 to 113 atoms): 29 to 47 s each on 16 vCPUs (AMD EPYC, Intel Xeon).", "rev-vdW-DF2 force constants of an adsorbate by finite differences in our DFT code (113 atoms): 1,995 s on 16 vCPUs (Intel Xeon)."]}